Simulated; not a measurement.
{"formula": "C5H5ClCuN2O3", "space_group": "C2/c", "property": "band gap", "method": {"name": "HSE06, without phonons or spin–orbit coupling", "program": "dft", "known_error": "In our tests on nine magnetic oxides of copper, HSE06's gap was always wider than the measured one, by 1.4 eV on average."}, "notes": ["HSE06's band edges were sought on its k-mesh, at points where the ground state's bands lie at or near their edges, and where its own levels pointed to a narrower gap. So a place that symmetry doesn't fix is usually taken from those bands, and is only rough.", "Excitations within a partly filled d shell can absorb light far below this gap.", "Coordinates of k are in the reciprocal axes of the conventional cell.", "The remaining notes are on the crystal's structure and ground state.", "r²SCAN binds monovalent Cu in oxides too weakly against divalent Cu and the metal, by about 0.1 eV for each Cu atom in our test against measurement. So it makes Cu₂O unstable against CuO and Cu, though the real one is stable. r²SCAN binds monovalent Cu in halides too weakly against divalent Cu and the metal, by 0.3 to 0.5 eV for each Cu atom in our tests against measurement. So it makes the real CuCl, CuBr and CuI unstable, and halides with less Cu too stable.", "r²SCAN+rVV10 can choose the wrong magnetic order, or give one to a crystal that really has none."], "caution": "The crystal's structure or ground state is in some doubt; see the notes after the results.", "structure": {"cell": {"a": 17.973, "b": 6.124, "c": 13.295, "beta": 104.48}, "sites": [["Cu", "8f", 0.1168, 0.0653, 0.1432], ["C", "8f", 0.0838, 0.2027, 0.9203], ["C", "8f", 0.0896, 0.1714, 0.8193], ["C", "8f", 0.1373, 0.1355, 0.4642], ["C", "8f", 0.1395, 0.1718, 0.3619], ["C", "8f", 0.1691, 0.2921, 0.5509], ["O", "8f", 0.1624, 0.2289, 0.64], ["O", "8f", 0.2002, 0.4622, 0.5327], ["O", "8f", 0.2321, 0.2052, 0.1719], ["N", "8f", 0.1087, 0.0494, 0.9919], ["N", "8f", 0.1165, 0.0166, 0.2907], ["H", "8f", 0.0598, 0.35, 0.9444], ["H", "8f", 0.0738, 0.299, 0.7611], ["H", "8f", 0.1609, 0.3241, 0.3385], ["H", "8f", 0.227, 0.3404, 0.131], ["H", "8f", 0.2333, 0.2683, 0.76], ["Cl", "8f", 0.0377, 0.3508, 0.1321]], "relaxed_in": "r²SCAN+rVV10", "starting_structure": "a measured one from the Crystallography Open Database"}, "values": {"band_gap_eV": 3.41, "gap_type": "indirect, but nearly direct", "valence_top_at": "Γ", "conduction_bottom_at": "zone-boundary point k = (0.5, 0.5, 0)", "least_direct_gap_eV": 3.42, "least_direct_gap_at": "near k = (1, 0.2, 0)", "sizes_of_the_largest_moments_within_atomic_spheres_μB": {"Cu": 0.72}}, "ground_state": {"method": "r²SCAN+rVV10", "program": "dft", "energy_above_hull_meV_per_atom": 198, "band_gap_eV": 1.63, "magnetic_order": "antiferromagnetic", "kind_of_order_is_decided_in_this_method": false}, "notes_on_the_results": {"notes": ["The remaining notes are on the crystal's structure and ground state.", "Its volume ends 6% smaller than in the measured structure from which it began. The calculation leaves out thermal and zero-point expansion.", "The magnetic order is undecided, since the lowest states are too close to rank with confidence.", "The gap depends on the order: in r²SCAN+rVV10 and on the same k-points, another state, with a net moment of 0.5 μB per formula unit, has a gap that is 0.06 eV narrower."]}, "run_times": {"this_property": ["HSE06 single point with band energies (68 atoms, 15 k-points, bands at 6 k-points, spin-polarised): 2.4 min on 32 vCPUs (AMD EPYC)."]}}